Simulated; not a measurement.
{"formula": "Ag3Cu3P2S8", "space_group": "P1", "property": "lattice thermal conductivity", "of": {"temperature_K": 300}, "method": {"name": "the phonons' Boltzmann equation with three-phonon, four-phonon and isotope scattering, and wave-like tunnelling between branches, on forces from r²SCAN", "program": "The DFT code, phono3py 4.13 and FourPhonon 1.3, with our own scripts for the force constants", "known_error": "In our test of r²SCAN near 300 K on 7 crystals with such strongly damped phonons, it was typically a factor of 1.4 from the measured value, and mostly too low."}, "notes": ["Ag and Cu are ordered here on sites with like surroundings, over which a real sample may mix them at random. The conductivity is the ordered model's. Scattering by disorder is left out, so the disordered alloy's may be several times lower, above all where it mixes unlike masses.", "The conductivity is a mean over directions, for the perfect lattice as it is at 0 K, whether or not that survives to this temperature.", "The force constants were fitted to the forces in 296 randomly displaced supercells, with Born charges found by perturbation theory with r²SCAN.", "The strongest bonds set the cubic forces' share, which says little of a loosely held atom.", "The carriers' medians are weighted by the heat that each mode carries, and that of the free path needn't be the product of the other two. These medians follow whichever modes still carry the heat, so more scattering can raise them.", "Branches are counted from the lowest at each wavevector.", "The phonons' mesh has 567 wavevectors, and a listed mode's share of the heat is that of all its equivalent wavevectors together. The modes nearest Γ also stand for the longer waves that the mesh misses, so their shares, and those of the lowest frequencies, depend on the mesh. The four-phonon rates are sampled at random, so the lifetime and share of a mode that is scattered mostly that way can be far off.", "Tunnelling between branches is in the conductivity, and is left out of the shares of the heat and of the medians.", "An element's sites are numbered in the order in which the structure lists them.", "Wavevectors q are in the reciprocal axes of the conventional cell.", "The remaining notes are on the crystal's structure and ground state.", "r²SCAN puts Cu's and Ag's filled d levels too high, so such a compound's gap is typically 0.6 to 1.1 eV too narrow, and can close."], "caution": "Some of these results are doubtful; see the notes after them.", "values": {"conductivity_W_per_m_K": 0.6, "conductivity_by_axis_W_per_m_K": {"a": 0.61, "b": 0.55, "c": 0.64}, "isotopically_pure_conductivity_W_per_m_K": 0.6, "conductivity_in_100_nm_grains_W_per_m_K": 0.48, "conductivity_by_axis_within_one_100_nm_grain_W_per_m_K": {"a": 0.49, "b": 0.44, "c": 0.51}, "frequency_below_which_heat_is_carried_in_100_nm_grains_cm-1": {"50%": 28, "90%": 110}, "percent_of_heat_by_the_lowest_three_branches_in_100_nm_grains": 71, "lattice_thermal_diffusivity_mm2_per_s": 0.31, "isochoric_heat_capacity_MJ_per_m3_K": 1.93, "heat_carriers": {"median_free_path_nm": 29, "median_speed_km_per_s": 1.8, "median_lifetime_ps": 12, "percent_of_heat_capacity_that_carries_half_the_heat": 0.19}, "frequency_below_which_heat_is_carried_cm-1": {"50%": 25, "90%": 76}, "percent_of_heat_by_frequency_cm-1": {"0 to 20": 32, "20 to 40": 49, "40 to 60": 7, "60 to 80": 4, "80 to 100": 1, "100 to 120": 2, "120 to 140": 0, "140 to 160": 1, "160 to 180": 1, "over 180": 4}, "percent_of_heat_by_branch": {"1": 24, "2": 44, "3": 11, "4": 2, "5": 4, "6": 1, "7 to 48": 15}, "modes_that_carry_the_most_heat": [{"branch": 2, "at": "q = (0, 0, 1/7)", "equivalent_wavevectors": 2, "frequency_cm-1": 14, "speed_km_per_s": 2.2, "lifetime_ps": 53, "percent_of_heat": 5.7}, {"branch": 2, "at": "q = (0, 1/9, 0)", "equivalent_wavevectors": 2, "frequency_cm-1": 13, "speed_km_per_s": 2.1, "lifetime_ps": 59, "percent_of_heat": 5.2}, {"branch": 1, "at": "q = (1/9, 0, 0)", "equivalent_wavevectors": 2, "frequency_cm-1": 11, "speed_km_per_s": 2.0, "lifetime_ps": 55, "percent_of_heat": 4.3}, {"branch": 3, "at": "q = (0, 0, 1/7)", "equivalent_wavevectors": 2, "frequency_cm-1": 28, "speed_km_per_s": 4.1, "lifetime_ps": 10, "percent_of_heat": 3.8}, {"branch": 2, "at": "q = (1/9, 0, 0)", "equivalent_wavevectors": 2, "frequency_cm-1": 13, "speed_km_per_s": 2.0, "lifetime_ps": 43, "percent_of_heat": 3.7}, {"branch": 3, "at": "q = (0, 1/9, 0)", "equivalent_wavevectors": 2, "frequency_cm-1": 26, "speed_km_per_s": 3.9, "lifetime_ps": 10, "percent_of_heat": 3.0}, {"branch": 2, "at": "q = (0, 1/9, −1/7)", "equivalent_wavevectors": 2, "frequency_cm-1": 19, "speed_km_per_s": 2.0, "lifetime_ps": 40, "percent_of_heat": 2.9}, {"branch": 2, "at": "q = (1/9, 0, −1/7)", "equivalent_wavevectors": 2, "frequency_cm-1": 21, "speed_km_per_s": 2.3, "lifetime_ps": 27, "percent_of_heat": 2.5}], "heat_capacity_weighted_anharmonic_linewidth_percent_of_frequency": 6.2, "cubic_forces_at_classical_thermal_displacements_percent_of_harmonic": 22, "four_phonon_percent_of_heat_carrying_phonons_scattering": 23, "tunnelling_percent_of_conductivity": 29}, "structure": {"cell": {"a": 6.261, "b": 6.365, "c": 7.705, "alpha": 89.59, "beta": 89.63, "gamma": 89.48}, "sites": [["Ag", "1a", 0, 0, 0], ["Ag", "1a", 0.0079, 0.474, 0.7398], ["Ag", "1a", 0.4834, 0.2983, 0.4914], ["Cu", "1a", 0.0023, 0.4863, 0.2464], ["Cu", "1a", 0.4877, 0.8577, 0.7512], ["Cu", "1a", 0.494, 0.8416, 0.2468], ["P", "1a", 0.4944, 0.3482, 0.0019], ["P", "1a", 0.9805, 0.974, 0.4919], ["S", "1a", 0.313, 0.9351, 0.4967], ["S", "1a", 0.3624, 0.5026, 0.2161], ["S", "1a", 0.4001, 0.0326, 1.0012], ["S", "1a", 0.4005, 0.5022, 0.7772], ["S", "1a", 0.821, 0.363, 0.0141], ["S", "1a", 0.8521, 0.8471, 0.7159], ["S", "1a", 0.859, 0.8161, 0.278], ["S", "1a", 0.8894, 0.2846, 0.4752]], "relaxed_in": "r²SCAN", "starting_structure": "a calculated one from the Materials Project"}, "ground_state": {"method": "r²SCAN", "program": "dft", "energy_above_hull_meV_per_atom": 6, "magnetic_order": "none"}, "notes_on_the_results": {"notes": ["The conductivity would be 29% higher without four-phonon scattering, and unchanged in the relaxation-time approximation.", "Our own correction for the longest sound waves, which phono3py's mesh samples poorly, gives 15% of the conductivity.", "The grains' walls are taken to scatter every phonon. The conductivity in grains includes 0.17 W/(m K) of tunnelling, which was calculated again with the walls' scattering added to the modes' widths. The values by axis within one grain include tunnelling.", "Tunnelling isn't calculated again for the mean values without four-phonon scattering and with one isotope of each element, but is held at 0.17 W/(m K).", "By the fitted force constants, the lowest optical mode at Γ is 34 cm⁻¹, moving the atoms mostly along c, with 78% of its kinetic energy on Ag (32% on Ag1 and 32% on Ag2) and 13% on S; and the lowest mode of the waves that double the cell, at q = (0, 0, 1/2), is 29 cm⁻¹, with 64% of its kinetic energy on Ag (25% on Ag1 and 21% on Ag2), 19% on S and 14% on Cu. Under 40 cm⁻¹ the fit can be off by tens of cm⁻¹, and can hide a weak instability. A mode can be low because its atoms are heavy, so these shares needn't show which atom is held most loosely.", "At 300 K its phonons are strongly damped. Heat then also shifts their frequencies, which is left out, and can change the value by a third or more.", "A separate calculation of its harmonic spectrum, by frozen waves, found no imaginary mode at its own wavevectors."]}, "run_times": {"this_property": ["Drawing of randomly displaced supercells: 5 s on 4 vCPUs (AMD EPYC).", "r²SCAN single point, 15 runs: from 3 s (80 atoms, 2×2×2 k-mesh) to 4 s (80 atoms, 12 k-points) on one H100 GPU, summing to 47 s.", "r²SCAN single point, 91 runs: from 7 s (64 atoms, 4 k-points) to 25 s (80 atoms, 2×2×2 k-mesh) on 16 vCPUs, summing to 20 min.", "r²SCAN single point, 194 runs: from 17 s (64 atoms, 4 k-points) to 3.2 min (48 atoms, 12 k-points) on 4 vCPUs, summing to 2.6 h.", "r²SCAN DFPT permittivity and Born charges with their ground state (16 atoms, 54 k-points, further k-points of its own for the field's response): 1.7 min on 16 vCPUs (AMD EPYC).", "phono3py and FourPhonon, phonon Boltzmann transport with three-phonon scattering and randomly sampled four-phonon processes, after a fit of force constants to given forces (16 atoms, 567 three-phonon q-points): 23 min on 32 vCPUs (AMD EPYC).", "Together these used 28 vCPU-hours and 47 s of an H100."]}}